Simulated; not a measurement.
{"formula": "MgCuP", "space_group": "P4/nmm", "property": "core-level binding energy in X-ray photoemission", "of": {"line": "Cu 2p3/2"}, "method": {"name": "HSE06 without the valence electrons' spin–orbit coupling, with a core electron taken out of one atom in a supercell of 48 atoms, and the valence electrons relaxed (ΔSCF)", "program": "dft", "known_error": "In our tests without moments, this calculation in HSE06 put 15 measured lines of elements past Ti too low by 0.4 to 2.8 eV, so only differences between one element's crystals should be set against measurements."}, "notes": ["The hole leaves the supercell charged. The DFT code adds 0.18 eV for its periodic images, with the electrons' permittivity of 12.8 to 13.0 that it gives in r²SCAN.", "Counted from the valence band's top, an energy tells as much of that top as of the atom's charge, and a spectrum that is counted from the Fermi level would lie higher.", "The energies are the calculation's own, with no measured line to set their scale. In the supercell, the DFT code's search for a lower state of the electrons was off. Satellites, vibrations and surfaces are left out."], "caution": "The crystal's structure or ground state is in some doubt; see the notes after the results.", "values": {"binding_energy_from_the_valence_band_top_eV": 931.37, "counted_from": "the valence band's top"}, "structure": {"origin_choice": 2, "cell": {"a": 3.827, "c": 6.128}, "sites": [["Mg", "2c", 0.25, 0.25, 0.3325], ["Cu", "2a", 0.75, 0.25, 0], ["P", "2c", 0.25, 0.25, 0.7529]], "relaxed_in": "r²SCAN", "starting_structure": "a calculated one from the Alexandria database"}, "ground_state": {"method": "r²SCAN", "program": "dft", "energy_above_hull_meV_per_atom": 19, "magnetic_order": "none"}, "notes_on_the_results": {"notes": ["The same calculation in plain r²SCAN gives 937.02 eV. Part of that difference is the core's own, and alike in all of the element's crystals.", "The remaining notes are on the crystal's structure and ground state.", "The crystal lies 19 meV per atom above another structure of this formula, one from the Materials Project in space group Pnma.", "In r²SCAN, a gap as narrow as this crystal's is often half the real one, or less."]}, "run_times": {"this_property": ["HSE06 single point (6 atoms, 128 k-points): 6 s on 16 vCPUs (AMD EPYC).", "r²SCAN DFPT permittivity and Born charges with their ground state (6 atoms, 384 k-points, further k-points of its own for the field's response): 18 s on 16 vCPUs (AMD EPYC).", "pydefect, image-charge correction: 1 s on 4 vCPUs (Intel Xeon).", "HSE06 ΔSCF core-level binding energy from a ground state and a spin-polarised core-hole run (48 atoms, 16 k-points): 26 min on 16 vCPUs (AMD EPYC).", "r²SCAN single point (6 atoms, 128 k-points): 4 s on 4 vCPUs (AMD EPYC).", "r²SCAN ΔSCF core-level binding energy from a ground state and a spin-polarised core-hole run (48 atoms, 16 k-points): 72 s on 16 vCPUs (AMD EPYC).", "Together these used 7.3 vCPU-hours."]}}